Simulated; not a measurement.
{"formula": "MgGeN2", "space_group": "Cm", "property": "point defect", "of": {"defect": "Ge on Mg's site", "site": ["Mg", "2a", 0, 0, 0]}, "method": {"name": "HSE06 supercell at one k-point, with the atoms held where r²SCAN left them after a search in PBEsol, and corrected for its size", "program": "VASP 6.6.1, with our DFT code for the band gap and the permittivities, and pydefect 0.10.1 for the correction"}, "notes": ["Charges from +2 to 0 were calculated, in a supercell of 80 atoms whose images lie 10.5 Å apart. There, at one mean-value k-point, away from Γ, VASP relaxed twelve defect structures with PBEsol, and then, with r²SCAN, the best at each charge that the defect held. A relaxation stops, often at its first step in the second functional, once it is predicted to gain under 4 meV more in the first or 8 meV in the second, and that gain is counted. One that runs out of steps may have up to 50 meV left. The size correction (after Kumagai and Oba) uses a static permittivity of 7.8 to 10.1 by axis. Of two sites it is on the one that is lowest at a charge of +2, by 0.27 eV in PBEsol. Its other charges were started only there, and on another site its levels may differ.", "Only the nearest neighbours are listed, so longer bonds may be left out.", "The remaining notes are on the crystal's structure and ground state.", "The gap in r²SCAN is typically 20 to 30% too narrow, by our tests."], "caution": "Some of these results are doubtful; see the notes after them.", "structure": {"cell": {"a": 10.547, "b": 3.149, "c": 5.738, "beta": 98.56}, "sites": [["Mg", "2a", 0, 0, 0], ["Mg", "2a", 0.2491, 0, 0.7536], ["Ge", "2a", 0.4955, 0, 0.5144], ["Ge", "2a", 0.7463, 0, 0.2661], ["N", "2a", 0.2004, 0, 0.0944], ["N", "2a", 0.4428, 0, 0.7956], ["N", "2a", 0.6728, 0, 0.5405], ["N", "2a", 0.9296, 0, 0.3325]], "relaxed_in": "r²SCAN", "starting_structure": "a calculated one from the Alexandria database"}, "values": {"host_band_gap_eV": 2.76, "stable_charges": null, "transition_levels": [{"charges": "+2/+1", "above_valence_band_eV": null, "below_conduction_band_eV": null}, {"charges": "+1/0", "above_valence_band_eV": null, "below_conduction_band_eV": null}]}, "ground_state": {"method": "r²SCAN", "program": "our DFT code", "energy_above_hull_meV_per_atom": 99, "magnetic_order": "none"}, "notes_on_the_results": {"notes": ["VASP then ran HSE06 on four of the defect's structures and on the perfect cell, with the atoms held. Those are the states that were stable in r²SCAN or might become so, and the hybrid hasn't tested any other charge. The valence-band top is the perfect cell's highest level, moved by r²SCAN's step from its k-point to the true top, and the gap of 2.8 eV is HSE06's by our DFT code.", "As the Fermi level rises through the gap, the defect's charge seems to go from +2 to +1, then 0. (+2/+1) isn't settled: at a charge of +1, the study in r²SCAN, with self-interaction taken out, traps its electron, and the hybrid binds it less than that study does, and by under 0.6 eV if at all, on a structure from that study. Whatever that state's energy, the charges +2 and 0 cross 2.54 eV above the valence-band top and 0.22 eV below the conduction-band bottom. (+1/0) isn't settled: at a charge of +1, the study in r²SCAN, with self-interaction taken out, traps its electron, and the hybrid binds it less than that study does, and by under 0.6 eV if at all, on a structure from that study. The charge of 0 may not be stable at all, since the state at a charge of +1 may lie lower. No negative state was found to be stable in the gap.", "Counting from the valence-band top, the study from r²SCAN's energies, in the same gap, has (+2/+1) at 2.20 eV; (+1/0) not settled. That study's energy at a charge of +1 isn't plain r²SCAN's, whose self-interaction tends to spread a carrier. The trapped electron's energy is taken from its orbital, as calculated in the same structure without that carrier. Not all of that study's levels are settled.", "At a charge of +2, it has 4 N at 1.86 to 2.01 Å, where Mg had 4 N at 2.00 to 2.15 Å. At a charge of 0, it has 3 N at 1.94 to 2.19 Å, where Mg had 4 N at 2.00 to 2.15 Å (of which 1 N is now 2.48 Å away), and lies 0.3 Å off the site.", "With self-interaction taken out, the study in r²SCAN traps an electron 0.56 eV from the conduction-band bottom, at a charge of +1. Methods can differ by half an eV or more on such a carrier, even on one structure.", "No run was made at a negative charge, since the search stops where PBEsol shows no level of the defect's own for more electrons, so such a state isn't ruled out.", "These further numbers aren't settled. A state at a charge of +1 isn't counted, since a carrier is bound less than in r²SCAN with its self-interaction taken out. If it is counted, then by HSE06's own states, at +2, +1 and 0, (+2/+1) lies 0.22 eV below the conduction-band bottom, and (+1/0) lies 0.22 eV below the conduction-band bottom.", "HSE06 often makes so wide a gap too narrow, by a few tenths of an eV or, in the widest, by over 2 eV, so levels may lie further from one edge or both than is given, and one just inside the true gap may be missed.", "The remaining notes are on the crystal's structure and ground state.", "The crystal lies 99 meV per atom above another structure of this formula, one from the Materials Project in space group Pna2_1."], "on_the_method": {"known_error": "This sort of defect wasn't checked systematically, but donors' levels deeper than 0.1 eV were 0.3 eV from measured ones on average, and anion vacancies' 0.5 eV."}}, "run_times": {"this_property": ["Our DFT code, r²SCAN single point (8 atoms, 96 k-points): 9 s on 4 vCPUs (Intel Xeon).", "Our DFT code, HSE06 single point with band energies (8 atoms, 96 k-points, bands at 2 k-points): 14 min on 16 vCPUs (Intel Xeon).", "Our DFT code, r²SCAN single point with band energies (8 atoms, 225 k-points, bands at 4 k-points): 12 s on 4 vCPUs (Intel Xeon).", "Our DFT code, r²SCAN DFPT Γ-point phonons, permittivity and Born charges with their ground state (8 atoms, 160 k-points, further k-points of its own for the field's response): 42 s on 16 vCPUs (Intel Xeon).", "pydefect, finite-size charge corrections, 16 runs: 2 to 5 s each on 4 vCPUs (AMD EPYC), summing to 38 s.", "Its runs, timed or not, include those on the perfect crystal, and the semilocal search for the defect's structures."]}}